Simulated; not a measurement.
{"formula": "CaYCu2Si4", "space_group": "Amm2", "property": "orbital make-up of the electronic states", "method": {"name": "r²SCAN, with Löwdin's projections of the states", "program": "our DFT code", "known_error": "In our tests on 61 crystals, our DFT code and VASP agreed within 0.05 eV on a centre and 1 point on a share nine times in ten, but another choice of orbitals often changes a share by 10 to 60% of itself, and typically moves a centre by 0.1 eV, or by 0.3 for an early metal's d and 0.7 for a metal's p."}, "notes": ["Our DFT code projects the states on free atoms' orbitals, made orthogonal by Löwdin's method, and our own script averages over energy, so counts and shares are approximate.", "A shell's centre is the mean energy of the middle 80% of its filled states, over all its element's atoms, and its marks are the means around their 10% and 90% points. Its count includes its share of the bonds, so a formally empty shell has one too.", "Energies are from the Fermi level, and states are counted down to −12 eV, or −17 for Y 4d and Si 3p. A shell may have gaps between its marks, so its centre is a mean and needn't be a level. Weight in a distant band can pull a mark far out, and the centre too.", "Densities of states are of both spins, and are converged to about 5%, except beside narrow peaks and in dips. Those at the Fermi level are averaged over about 0.1 eV, so beside a steep edge they take in its tail.", "The rest of the states lies in shells that aren't named, such as most elements' outer s, or in no orbital, as between the atoms. Most metals' empty p shells aren't projected on, so their neighbours' counts and shares take in part of that weight.", "The empty d shell of Ca is projected on for the shares, and not for the counts.", "The d shells of Ca and Y are wide enough to take in part of the neighbours' states, so their weight in the filled states and at the Fermi level can be too high."], "values": {"filled_shells": {"Y 4d": {"electrons_per_atom": 2.3, "centre_eV": -2.86, "lower_mark_eV": -8.3, "upper_mark_eV": -0.4}, "Cu 3d": {"electrons_per_atom": 9.7, "centre_eV": -4.19, "lower_mark_eV": -5.2, "upper_mark_eV": -2.9}, "Si 3p": {"electrons_per_atom": 3.2, "centre_eV": -3.67, "lower_mark_eV": -7.8, "upper_mark_eV": -1.0}}, "states_at_the_fermi_level_per_eV_per_atom": 0.24, "mean_states_per_eV_per_atom_in_ranges_from_the_fermi_level": {"−1.5 to 0 eV": 0.34, "−0.3 to 0 eV": 0.3, "0 to 0.3 eV": 0.18, "0 to 1.5 eV": 0.25}, "shares_at_the_fermi_level_percent": {"Si 3p": 41, "Y 4d": 22, "Ca 3d": 11, "Cu 3d": 9, "the rest": 17}, "states_at_the_fermi_level_per_eV_per_atom_of_its_element": {"Ca 3d": 0.2, "Y 4d": 0.41, "Cu 3d": 0.085, "Si 3p": 0.19}}, "structure": {"cell": {"a": 3.924, "b": 4.059, "c": 17.189}, "sites": [["Ca", "2a", 0, 0, 0], ["Y", "2b", 0.5, 0, 0.2058], ["Cu", "2a", 0, 0, 0.7761], ["Cu", "2b", 0.5, 0, 0.4312], ["Si", "2a", 0, 0, 0.3518], ["Si", "2a", 0, 0, 0.6427], ["Si", "2b", 0.5, 0, 0.5673], ["Si", "2b", 0.5, 0, 0.8538]], "relaxed_in": "r²SCAN", "starting_structure": "a calculated one from the Open Quantum Materials Database"}, "ground_state": {"method": "r²SCAN", "program": "our DFT code", "energy_above_hull_meV_per_atom": 54, "magnetic_order": "none"}, "notes_on_the_results": {"notes": ["Within 1.5 eV of the Fermi level the density of states, per eV and atom and averaged over about 0.1 eV, is highest (0.45) at the lower end of that range. Within 1.5 eV of the Fermi level it is lowest (0.17) at +0.20 eV."]}, "run_times": {"this_property": ["Our DFT code, r²SCAN single point with density of states, 2 runs (8 atoms, 9×9×9 k-mesh, 17×17×17 k-mesh for the density of states): 39 to 48 s each on 16 vCPUs (AMD EPYC).", "Of these, the runs added for the analysis of the shells (methods run: r²SCAN) used 13 vCPU-minutes.", "Of these, the runs added for the analysis of the Fermi level (methods run: r²SCAN) used 10 vCPU-minutes.", "A calculation may also rest on runs that weren't added for it."]}}